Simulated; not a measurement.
{"formula": "Fe2Mo3O12", "space_group": "Pbcn", "property": "surface energy and band edges", "of": {"face": "(1 0 0)", "termination": "O, with O at 0.84 Å and MoO at 1.26 Å beneath it as cut"}, "method": {"name": "r²SCAN+U (U = 2.5 eV on Fe and 2.7 eV on Mo) on a slab, with HSE06 for the band edges that are marked so", "program": "dft", "known_error": "Magnets with a gap are untested, and on ten faces of other crystals ionisation energies were on average 0.8 eV too low in r²SCAN and 0.4 eV off in HSE06, and up to 1.7 and 1.1 too low. No slab in those tests had a U."}, "notes": ["The slab was started in the crystal's magnetic order, and no other was tried at the face.", "The band edges are the crystal's own, and leave out the face's states in the gap.", "The moments are sizes, for each element's outermost atoms, however deep those lie. Each is within a sphere whose radius is about 0.4 of its atom's shortest bond, so a change in that bond at the face changes the value by that alone.", "The cut breaks 4.6 Fe–O (1.97 Å) bonds per nm², for the two new faces together.", "With a U, the d or f electrons at a face may have several states, and no other was sought.", "The slab is bare and stoichiometric. A learned potential (PET-OMat) chose its cut and starting positions, from which r²SCAN+U relaxed it, with its middle held. A reconstruction may have been missed.", "The remaining notes are on the crystal's structure and ground state.", "In our tests on oxides, the gap in r²SCAN with a U missed measured ones by 0.5 eV on average, and was about as often too wide as too narrow.", "r²SCAN+U can choose the wrong magnetic order, or give one to a crystal that really has none."], "caution": "Some of these results are doubtful; see the notes after them.", "values": {"surface_energy_J_per_m2": 0.33, "ionisation_energy_eV": 8.61, "electron_affinity_eV": 5.67, "ionisation_energy_hse06_eV": 9.39, "electron_affinity_hse06_eV": 5.48, "gap_at_face_eV": 2.62, "filled_surface_states_above_valence_top_eV": 0.32, "tensile_surface_stress_averaged_over_directions_N_per_m": 0.6, "outer_atoms_move_out_from_slab_middle_A": {"O": -0.09}, "moment_within_spheres_of_topmost_atoms_μB": {"Fe": 3.91}, "their_moment_within_spheres_in_the_crystal_μB": {"Fe": 4.03}}, "structure": {"cell": {"a": 12.863, "b": 9.324, "c": 9.394}, "sites": [["Fe", "8d", 0.1198, 0.2508, 0.0364], ["Mo", "4c", 0, 0.5227, 0.25], ["Mo", "8d", 0.1457, 0.0992, 0.3776], ["O", "8d", 0.0239, 0.1747, 0.418], ["O", "8d", 0.0568, 0.37, 0.8832], ["O", "8d", 0.0967, 0.4118, 0.175], ["O", "8d", 0.1405, 0.0881, 0.9031], ["O", "8d", 0.1754, 0.133, 0.1971], ["O", "8d", 0.2409, 0.1751, 0.4897]], "relaxed_in": "r²SCAN+U (U = 2.5 eV on Fe and 2.7 eV on Mo)", "starting_structure": "a calculated one from the Materials Project", "slab": {"atoms": 136, "thickness_A": 25.7, "surface_cell": {"a": 9.32, "b": 9.39, "gamma": 90.0}}}, "ground_state": {"method": "r²SCAN+U", "program": "dft", "energy_above_hull_meV_per_atom": 0, "magnetic_order": "antiferromagnetic"}, "notes_on_the_results": {"notes": ["The surface stress isn't converged with thickness: a thinner slab gives 0.8 N/m."]}, "run_times": {"this_property": ["The learned potential PET-OMat, first guess at the structure, which DFT may not use (68 atoms): 12 s on 4 vCPUs (Intel Xeon).", "The learned potential PET-OMat, screening and relaxations of candidate slabs, 6 runs: from 7 s (at most 96 atoms) to 22 min (at most 200 atoms, 8 faces) on 16 vCPUs (AMD EPYC), summing to 45 min.", "r²SCAN+U relaxation in a fixed cell, 4 runs (4 k-points, spin-polarised, cell with vacuum): from 1.7 min (68 atoms, 6 steps) to 12 min (136 atoms, 14 steps) on 16 vCPUs (Intel Xeon), summing to 35 min.", "r²SCAN+U single point, 8 runs (spin-polarised): from 38 s (68 atoms, 18 k-points) to 6.9 min (136 atoms, 9 k-points, cell with vacuum) on 16 vCPUs (Intel Xeon), summing to 23 min.", "r²SCAN+U single point with band energies, 2 runs (spin-polarised): 26 s (68 atoms, 8 k-points, bands at 1 k-point) and 13 min (136 atoms, 9 k-points, bands at 12 k-points, cell with vacuum) on 16 vCPUs.", "HSE06 single point with band energies (68 atoms, 4 k-points, bands at 3 k-points, spin-polarised): 89 s on 32 vCPUs (AMD EPYC).", "HSE06 single point (68 atoms, 4 k-points, spin-polarised, cell with vacuum): 5.7 min on 16 vCPUs (Intel Xeon).", "Together these used 33 vCPU-hours.", "These runs were for 3 cuts of its faces together."]}}